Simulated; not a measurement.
{"formula": "RbInBiH", "space_group": "R3m", "property": "spin–orbit splittings at the band edges", "method": {"name": "r²SCAN with spin–orbit coupling", "program": "dft", "known_error": "In our tests on 11 semiconductors with no atom heavier than tellurium, r²SCAN's split-off energies were typically 5% under the measured ones (in Carrier and Wei, arXiv:cond-mat/0403409), while its gaps are usually too narrow, and its spin splittings have had only one test against measurement (Sakano et al., arXiv:1205.3005)."}, "notes": ["The bands, and so the gap, were made self-consistent with spin–orbit coupling, with no atom moved.", "The remaining notes are on the crystal's structure and ground state.", "Without spin–orbit coupling, the gap in r²SCAN+rVV10 of a compound of Pb, Bi or Po can be far wider than the real one, as it is in PbTe and Bi₂Te₃.", "With spin–orbit coupling a gap in r²SCAN+rVV10 is usually too narrow, so it needn't be nearer the real one than the gap without."], "values": {"r²SCAN_gap_without_the_coupling_eV": 0.31, "r²SCAN_gap_with_the_coupling_eV": 0.0}, "structure": {"cell": {"a": 4.679, "c": 19.957}, "sites": [["Rb", "3a", 0, 0, 0], ["In", "3a", 0, 0, 0.4782], ["Bi", "3a", 0, 0, 0.1999], ["H", "3a", 0, 0, 0.3865]], "relaxed_in": "r²SCAN+rVV10", "starting_structure": "a calculated one from the Alexandria database"}, "ground_state": {"method": "r²SCAN+rVV10", "program": "dft", "energy_above_hull_meV_per_atom": 10, "magnetic_order": "none"}, "notes_on_the_results": {"notes": ["With the coupling any gap is under 0.05 eV in this functional, so there are no band edges to tell of."]}, "run_times": {"this_property": ["r²SCAN single point, 2 runs (4 atoms): 5 s (108 k-points) and 7 s (320 k-points) on 4 vCPUs (Intel Xeon).", "r²SCAN single point with band energies, 2 runs (4 atoms, 196 k-points): 8 s (bands at 14 k-points) and 16 s (bands at 152 k-points) on 4 vCPUs (Intel Xeon).", "r²SCAN+SOC single point with band energies (4 atoms, 196 k-points, with a search for the band edges over many further k-points): 11 s on 16 vCPUs (Intel Xeon).", "Together these used 5.3 vCPU-minutes."]}}